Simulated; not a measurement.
{"formula": "MgCdZn2O4", "space_group": "I-42m", "property": "electronic permittivity and Born charges", "method": {"name": "HSE06 perturbation theory, with the ions held, on the structure from r²SCAN", "program": "dft", "known_error": "In our tests of HSE06 on 19 crystals without moments, the electronic permittivity was typically 2% from the measured one, and at worst 35% too low."}, "notes": ["The indices and the reflectance, at normal incidence, hold well below the gap and above the vibrations, and the polarisability is by Clausius and Mossotti's relation. A single permittivity is a mean over directions, and the single index and the reflectance follow from the mean electronic permittivity. The principal indices are listed lowest first, and the birefringence is their spread.", "Tensors have x along a and y in the plane of a and b, and a Born tensor is that of the atom at its site's listed position, with a row for each direction of the field.", "The structure's stability wasn't tested in HSE06.", "The remaining notes are on the crystal's structure and ground state.", "The gap of an oxide of Zn, Cd, In or tetravalent Sn in r²SCAN is often half the real one."], "caution": "Some of these results are doubtful; see the notes after them.", "values": {"electronic_permittivity": 3.67, "refractive_index": 1.92, "principal_refractive_indices": [1.912, 1.919, 1.919], "birefringence": 0.007, "reflectance_below_the_gap": 0.099, "electronic_polarisability_Å3_per_formula_unit": 11.5, "electronic_permittivity_tensor": [[3.68, 0, 0], [0, 3.68, 0], [0, 0, 3.66]], "born_charges_e": [{"site": "Mg", "mean": 1.88, "tensor": [[1.87, 0, 0], [0, 1.87, 0], [0, 0, 1.89]]}, {"site": "Cd", "mean": 2.18, "tensor": [[2.1, 0, 0], [0, 2.1, 0], [0, 0, 2.33]]}, {"site": "Zn", "mean": 2.08, "tensor": [[2.15, -0.2, 0], [0.2, 2.15, 0], [0, 0, 1.95]]}, {"site": "O", "mean": -2.05, "tensor": [[-2.07, 0.15, 0.08], [0.15, -2.07, 0.08], [0.08, 0.08, -2.03]]}]}, "structure": {"cell": {"a": 4.715, "c": 9.195}, "sites": [["Mg", "2a", 0, 0, 0], ["Cd", "2b", 0, 0, 0.5], ["Zn", "4d", 0, 0.5, 0.25], ["O", "8i", 0.2293, 0.2293, 0.1334]], "relaxed_in": "r²SCAN", "starting_structure": "a calculated one from the Alexandria database"}, "ground_state": {"method": "r²SCAN", "program": "dft", "energy_above_hull_meV_per_atom": 72, "magnetic_order": "none"}, "notes_on_the_results": {"notes": ["Where the gap without exact exchange is narrow or closed, as it is here, HSE06's electronic permittivity can be far off."]}, "run_times": {"this_property": ["HSE06 single point (8 atoms, 75 k-points): 12 s on 16 vCPUs (AMD EPYC).", "HSE06 DFPT permittivity and Born charges with their ground state (8 atoms, 75 k-points, further k-points of its own for the field's response): 72 s on 16 vCPUs (AMD EPYC).", "Together these used 22 vCPU-minutes."]}}